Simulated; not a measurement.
{"formula": "C13H10N2O2", "space_group": "P-1", "property": "band gap", "method": {"name": "HSE06, without phonons or spin–orbit coupling, but for the values that name the coupling", "program": "dft", "known_error": ""}, "notes": ["Coordinates of k are in the reciprocal axes of the conventional cell."], "values": {"band_gap_eV": 3.98, "gap_type": "indirect, but nearly direct", "valence_top_at": "zone-boundary point k = (0.5, 0, 0)", "conduction_bottom_at": "zone-boundary point k = (0.5, 0.5, 0)", "least_direct_gap_eV": 4.0, "least_direct_gap_at": "zone-boundary point k = (0.5, 0, 0)", "band_gap_with_spin_orbit_eV": 3.98}, "structure": {"cell": {"a": 7.314, "b": 7.349, "c": 11.29, "alpha": 87.39, "beta": 77.66, "gamma": 62.1}, "sites": [["C", "2i", 0.0444, 0.2927, 0.1286], ["C", "2i", 0.0758, 0.2168, 0.7944], ["C", "2i", 0.0824, 0.2857, 0.6772], ["C", "2i", 0.0791, 0.7998, 0.6744], ["C", "2i", 0.1018, 0.6294, 0.3685], ["C", "2i", 0.1222, 0.1247, 0.3495], ["C", "2i", 0.1156, 0.7653, 0.1397], ["C", "2i", 0.1172, 0.7167, 0.7854], ["C", "2i", 0.2458, 0.2183, 0.1526], ["C", "2i", 0.2752, 0.2685, 0.6037], ["C", "2i", 0.2839, 0.1341, 0.2636], ["C", "2i", 0.2852, 0.617, 0.295], ["C", "2i", 0.4223, 0.2268, 0.0631], ["H", "2i", 0.0143, 0.3587, 0.0428], ["H", "2i", 0.1032, 0.5759, 0.4591], ["H", "2i", 0.1307, 0.8192, 0.0489], ["H", "2i", 0.1549, 0.0564, 0.4347], ["H", "2i", 0.2066, 0.8055, 0.6072], ["H", "2i", 0.2148, 0.1481, 0.8333], ["H", "2i", 0.2711, 0.664, 0.8066], ["H", "2i", 0.4303, 0.5537, 0.3281], ["H", "2i", 0.4401, 0.0787, 0.2819], ["H", "2i", 0.5004, 0.3179, 0.9069], ["O", "2i", 0.3691, 0.3191, 0.9633], ["O", "2i", 0.3983, 0.8457, 0.9188], ["N", "2i", 0.2924, 0.6834, 0.1828], ["N", "2i", 0.4303, 0.2545, 0.5424]], "relaxed_in": "r²SCAN+rVV10", "starting_structure": "a measured one from the Crystallography Open Database"}, "ground_state": {"method": "r²SCAN+rVV10", "program": "dft", "energy_above_hull_meV_per_atom": 234, "band_gap_eV": 3.21, "magnetic_order": "none"}, "notes_on_the_results": {"notes": ["Spin–orbit coupling doesn't change the gap in r²SCAN on this structure, and so is taken not to change HSE06's.", "The remaining notes are on the crystal's structure and ground state.", "Its volume ends 10% smaller than in the measured structure from which it began. The calculation leaves out thermal and zero-point expansion."]}, "run_times": {"this_property": ["HSE06 single point with band energies (54 atoms, 12 k-points, bands at 6 k-points): 26 s on 16 vCPUs (AMD EPYC).", "r²SCAN single point, 2 runs (54 atoms): 8 s (18 k-points) and 17 s (75 k-points) on 16 vCPUs (AMD EPYC).", "r²SCAN single point with band energies, 2 runs (54 atoms, 18 k-points): 11 s (bands at 45 k-points) and 18 s (bands at 87 k-points) on 16 vCPUs (AMD EPYC).", "r²SCAN+SOC single point with band energies (54 atoms, 18 k-points, with a search for the band edges over many further k-points): 67 s on 16 vCPUs (AMD EPYC).", "Together these used 39 vCPU-minutes.", "Of these, the runs added for a study of the band edges with spin–orbit coupling (methods run: r²SCAN, r²SCAN+SOC) used 32 vCPU-minutes.", "A calculation may also rest on runs that weren't added for it."]}}